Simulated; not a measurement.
{"material": "amorphous SiO₂/largely crystalline HfO₂ with an oxide layer of 75% P and 25% Zr", "family": "dipole layers between amorphous silica and largely crystalline hafnia", "design": {"dopant": "Zr", "codopant": "P", "share": 75}, "added_cations_1e14_per_cm2": {"P": 5.44, "Zr": 1.81}, "method": "Learned potentials made this structure. NEP89 quenched the two films, and PET-MAD relaxed them, and then, with every mass set to 25 u, melted the middle of the stack at 5000 K, held it at 3200 K for 4.5 ps, cooled it to 1400 K in 9 ps and then to 100 K, and relaxed it. r²SCAN at 500 eV (PAW, Γ point, dipole correction) then relaxed it for up to 12 steps, towards 0.12 eV/Å. Atoms tagged 0 stayed where the potentials put them, and those tagged 2 moved as one body. The undoped stacks' and crystalline oxides' values were calculated beforehand in the DFT code, with the same PAW files. A threshold shift is the vacuum step of a blank, which is the same stack with a layer of HfO₂, less this stack's. In trials with P alone, no chain of bonds joined the silica to the hafnia in 3 of 16 cells. The shift of such a cell is that of two separate faces with the oxide between them, and not of a bonded gate stack.", "check_against_measurements": "This method missed its check: for six elements, differences between mean shifts were 0.32 V off, where 0.25 was allowed and predicting no change gives 0.44. That supports a large change's direction, and not its size. The other quantities are unchecked. No measured shift was compared for P. No measured shift was compared for Zr.", "limits": "There is no silicon channel, gate metal or fixed charge, and the layer was put at the interface by hand. The potentials have no explicit long-range electrostatics. PET-MAD's energies favour large dipoles more than r²SCAN's do, so it probably exaggerates differences between layers. The slab's free faces can set its gap. The melt's height is fixed by an assumed volume for each oxide, which the added thickness mostly repeats.", "note": "This is one small glass. Its step scatters from glass to glass by 0.6 to 1.2 V, depending on the layer, so only the mean of many is a prediction. A state's shares are as the DFT code divides it among the atoms, and another division would give other shares.", "zero_of_the_shifts": "The blank only adds HfO₂ to HfO₂, which should shift nothing, yet its vacuum step lies 0.26 ± 0.05 V from that of the stack with no layer, for an unknown cause. So the zero of these shifts is unsure by about that much, and those from the blank were mostly more negative than the measured ones.", "threshold_shift_of_all_cells_V": {"mean": -0.471, "standard_error": 0.108, "cells": 128, "mean_from_the_stack_with_no_layer": -0.206}, "r2SCAN": {"vacuum_step_hafnia_less_silica_eV": -1.534, "slab_gap_eV": 3.957, "highest_filled_state_shares": {"Si": 0.0, "O": 0.95, "Hf": 0.04, "P": 0.01, "Zr": 0.0}, "lowest_empty_state_shares": {"Si": 0.0, "O": 0.41, "Hf": 0.59, "P": 0.0, "Zr": 0.0}, "threshold_shift_V": 0.138, "largest_force_left_eV_per_angstrom": 0.101, "dopants": {"P": {"effective_coordination_number": 3.83, "oxygen_bond_angstrom": 1.536, "share_of_its_oxygens_on_Si": 0.0, "share_of_its_oxygens_on_Hf": 0.5}, "Zr": {"effective_coordination_number": 4.13, "oxygen_bond_angstrom": 2.01, "share_of_its_oxygens_on_Si": 0.44, "share_of_its_oxygens_on_Hf": 0.11}}, "Si_O_Si_bridges": 46, "oxygens_on_one_Si": 4, "O_O_bonds": 0}, "structure_from_the_learned_potentials": {"cell_angstrom": [10.5, 10.5, 30.0], "elements": "Si O O Si O O O O O O O O O O Si O O O O Si O Si O Si O O O Si O O Si O Si Si O O O O O Si O O Si Si Si Si Si O O O O O O Si Si O O O Si Si Si Si O O O O O O Si Si O O O O Hf O O Hf Hf O O Hf O O O O O Hf Hf O O Hf Hf O O Hf O O O O O Hf O O O Hf Hf Hf O O Hf O O O Hf O O O O O O O O Hf O Hf Hf Hf Hf O O O O O O O O Hf Hf Hf Hf O O O P O O O O P Zr O Zr O O P O P P O O O O O O O O O O O P", "tags": "100111110011010010000000101011011001100100010100000110010011110011111001221221222221111112221121211121212221121212221122112211212111221212221111111111111111111111111111111", "positions_angstrom": [[5.674, 5.319, 9.867], [6.033, 1.217, 6.312], [3.886, 8.082, 8.628], [3.563, 4.618, 11.723], [1.278, 1.287, 11.951], [0.34, 6.7, 11.915], [10.303, 0.379, 9.831], [7.126, 4.745, 10.173], [4.447, 2.524, 8.039], [1.002, 2.716, 5.275], [3.182, 3.152, 12.346], [4.407, 6.382, 17.63], [8.086, 0.843, 7.998], [1.572, 7.611, 9.799], [3.244, 1.565, 8.568], [6.092, 9.52, 7.844], [2.276, 5.283, 11.018], [9.304, 9.105, 8.047], [6.905, 5.936, 6.041], [1.547, 9.244, 5.879], [5.449, 5.414, 8.291], [9.769, 4.477, 8.508], [0.288, 3.91, 7.408], [2.596, 6.413, 6.002], [6.476, 0.145, 12.362], [10.462, 9.365, 5.6], [7.901, 10.204, 10.259], [6.982, 0.121, 7.014], [6.826, 6.675, 12.947], [4.612, 4.304, 10.53], [2.14, 1.703, 5.89], [8.853, 4.523, 12.026], [5.368, 6.923, 12.255], [4.805, 9.402, 8.815], [7.857, 9.764, 5.946], [9.141, 3.366, 9.496], [1.93, 8.179, 13.718], [8.753, 5.523, 7.818], [1.642, 5.239, 5.404], [2.821, 1.704, 11.678], [5.622, 3.816, 6.139], [9.032, 7.354, 5.983], [8.516, 5.862, 6.254], [7.742, 0.731, 11.537], [4.952, 2.414, 6.488], [0.073, 0.313, 11.474], [9.152, 8.893, 6.412], [4.192, 6.049, 5.983], [2.104, 0.169, 5.338], [2.278, 7.878, 5.297], [9.487, 4.816, 5.393], [2.894, 1.906, 10.077], [0.443, 9.31, 11.896], [5.515, 5.344, 6.655], [2.284, 7.912, 8.379], [5.182, 9.598, 10.361], [2.138, 6.531, 7.557], [2.01, 1.713, 7.526], [8.954, 10.386, 9.025], [0.541, 8.051, 12.898], [1.077, 6.229, 10.527], [8.181, 3.702, 10.792], [3.814, 0.082, 8.406], [1.738, 9.137, 7.483], [0.104, 5.43, 9.553], [9.202, 0.713, 12.252], [5.542, 6.764, 10.637], [3.811, 0.477, 12.161], [5.071, 9.955, 11.924], [0.465, 4.179, 5.818], [3.65, 2.209, 5.541], [4.835, 8.466, 12.674], [7.169, 10.009, 24.658], [1.922, 2.998, 24.676], [7.384, 8.306, 20.521], [1.922, 10.003, 24.664], [4.365, 6.495, 24.725], [2.344, 8.604, 20.621], [5.794, 2.998, 23.184], [9.609, 3.002, 24.722], [7.169, 3.006, 24.652], [0.549, 10.004, 23.192], [9.611, 6.505, 24.716], [3.157, 4.646, 15.275], [2.374, 10.434, 15.633], [8.602, 9.912, 20.867], [0.416, 9.594, 17.344], [4.984, 2.9, 19.061], [7.399, 4.653, 20.668], [1.921, 6.505, 24.674], [4.365, 2.993, 24.72], [0.551, 3.004, 23.201], [1.8, 4.772, 20.594], [3.282, 1.895, 19.215], [9.934, 4.753, 22.906], [2.366, 0.738, 17.49], [1.958, 8.251, 22.712], [0.739, 1.391, 18.78], [6.149, 9.907, 20.977], [2.275, 2.608, 16.587], [7.206, 8.252, 22.707], [9.976, 6.474, 19.114], [9.932, 8.254, 22.9], [0.6, 6.404, 20.98], [1.961, 4.756, 22.719], [8.464, 8.253, 24.289], [3.213, 1.246, 24.297], [7.296, 1.081, 20.537], [3.162, 6.798, 20.549], [7.207, 4.761, 22.703], [2.183, 1.066, 20.609], [4.364, 9.996, 24.722], [8.46, 6.343, 20.466], [9.61, 10.003, 24.715], [8.46, 1.253, 24.286], [7.204, 1.254, 22.7], [9.686, 7.747, 13.738], [6.019, 6.563, 21.076], [9.933, 1.256, 22.902], [4.678, 1.246, 22.901], [6.042, 7.824, 18.659], [1.136, 2.939, 21.078], [4.683, 4.749, 22.909], [3.213, 8.245, 24.298], [6.072, 2.946, 21.073], [4.719, 6.073, 19.614], [8.461, 4.753, 24.289], [9.97, 10.018, 19.312], [5.795, 9.999, 23.19], [8.682, 3.239, 20.19], [6.583, 1.562, 16.076], [8.909, 8.309, 19.009], [1.957, 1.258, 22.712], [4.681, 8.247, 22.907], [8.784, 1.043, 19.017], [7.171, 6.504, 24.668], [6.232, 1.44, 18.962], [0.552, 6.504, 23.197], [5.8, 6.499, 23.195], [3.216, 4.746, 24.302], [9.802, 2.811, 18.6], [6.169, 4.685, 19.115], [4.38, 2.415, 15.132], [3.674, 4.382, 19.981], [3.463, 3.471, 16.081], [8.583, 5.589, 15.277], [8.615, 5.266, 17.818], [8.852, 2.528, 16.786], [5.075, 8.324, 16.223], [5.064, 1.135, 15.726], [3.292, 8.929, 15.015], [2.266, 7.991, 16.597], [8.664, 6.084, 13.284], [2.472, 9.95, 19.03], [4.279, 5.766, 12.68], [0.955, 8.135, 17.341], [3.347, 10.1, 21.334], [7.795, 5.375, 16.551], [5.523, 7.351, 17.266], [6.747, 6.538, 16.593], [4.434, 0.814, 17.072], [6.972, 4.043, 16.357], [0.713, 10.004, 20.967], [0.451, 4.589, 19.002], [7.471, 2.288, 11.159], [1.128, 7.831, 18.919], [4.973, 10.492, 14.757], [10.426, 7.061, 17.05], [8.004, 2.8, 14.364], [4.428, 3.639, 17.274], [7.692, 2.678, 15.78]]}, "structure_after_r2SCAN": {"cell_angstrom": [10.5, 10.5, 30.0], "elements": "Si O O Si O O O O O O O O O O Si O O O O Si O Si O Si O O O Si O O Si O Si Si O O O O O Si O O Si Si Si Si Si O O O O O O Si Si O O O Si Si Si Si O O O O O O Si Si O O O O Hf O O Hf Hf O O Hf O O O O O Hf Hf O O Hf Hf O O Hf O O O O O Hf O O O Hf Hf Hf O O Hf O O O Hf O O O O O O O O Hf O Hf Hf Hf Hf O O O O O O O O Hf Hf Hf Hf O O O P O O O O P Zr O Zr O O P O P P O O O O O O O O O O O P", "tags": "100111110011010010000000101011011001100100010100000110010011110011111001221221222221111112221121211121212221121212221122112211212111221212221111111111111111111111111111111", "positions_angstrom": [[5.553, 5.287, 9.863], [6.033, 1.217, 6.312], [3.886, 8.082, 8.628], [3.44, 4.628, 11.748], [1.235, 1.249, 11.96], [-0.042, 6.736, 11.709], [10.264, 0.379, 9.852], [6.955, 4.644, 10.239], [4.447, 2.524, 8.039], [1.002, 2.716, 5.275], [3.118, 3.137, 12.317], [3.863, 5.873, 17.225], [8.086, 0.843, 7.998], [1.553, 7.611, 9.801], [3.244, 1.565, 8.568], [6.092, 9.52, 7.844], [2.106, 5.386, 11.265], [9.304, 9.105, 8.047], [6.905, 5.936, 6.041], [1.547, 9.244, 5.879], [5.449, 5.414, 8.291], [9.769, 4.477, 8.508], [0.288, 3.91, 7.408], [2.596, 6.413, 6.002], [6.42, 0.043, 12.384], [10.462, 9.365, 5.6], [7.888, 10.131, 10.27], [6.982, 0.121, 7.014], [6.772, 6.668, 12.86], [4.359, 4.375, 10.438], [2.14, 1.703, 5.89], [8.752, 4.353, 12.011], [5.296, 6.894, 12.21], [4.805, 9.402, 8.815], [7.857, 9.764, 5.946], [9.058, 3.379, 9.457], [1.772, 7.792, 13.43], [8.753, 5.523, 7.818], [1.642, 5.239, 5.404], [2.765, 1.689, 11.649], [5.622, 3.816, 6.139], [9.032, 7.354, 5.983], [8.516, 5.862, 6.254], [7.661, 0.667, 11.538], [4.952, 2.414, 6.488], [-0.008, 0.325, 11.496], [9.152, 8.893, 6.412], [4.192, 6.049, 5.983], [2.104, 0.169, 5.338], [2.278, 7.878, 5.297], [9.487, 4.816, 5.393], [2.818, 1.912, 10.052], [0.266, 9.312, 11.967], [5.515, 5.344, 6.655], [2.284, 7.912, 8.379], [5.191, 9.583, 10.35], [2.138, 6.531, 7.557], [2.01, 1.713, 7.526], [8.929, 10.37, 9.035], [0.297, 7.948, 12.802], [0.985, 6.254, 10.521], [8.063, 3.602, 10.744], [3.814, 0.082, 8.406], [1.738, 9.137, 7.483], [0.165, 5.366, 9.51], [9.121, 0.763, 12.248], [5.453, 6.738, 10.601], [3.777, 0.474, 12.067], [5.0, 9.902, 11.913], [0.465, 4.179, 5.818], [3.65, 2.209, 5.541], [4.726, 8.399, 12.59], [6.356, 9.357, 24.376], [1.108, 2.346, 24.393], [6.642, 7.665, 20.26], [1.109, 9.35, 24.381], [3.552, 5.843, 24.442], [1.582, 7.982, 20.355], [4.981, 2.346, 22.902], [8.796, 2.35, 24.439], [6.356, 2.353, 24.369], [-0.264, 9.351, 22.909], [8.798, 5.853, 24.433], [2.181, 4.173, 15.096], [1.685, 9.958, 15.405], [7.826, 9.288, 20.583], [-0.326, 9.031, 17.059], [4.204, 2.262, 18.756], [6.594, 4.049, 20.389], [1.108, 5.853, 24.392], [3.552, 2.341, 24.437], [-0.262, 2.352, 22.918], [1.049, 4.124, 20.308], [2.466, 1.357, 18.998], [9.121, 4.101, 22.624], [1.561, 0.209, 17.264], [1.145, 7.598, 22.43], [-0.054, 0.772, 18.539], [5.369, 9.252, 20.708], [1.416, 2.105, 16.416], [6.393, 7.6, 22.424], [9.25, 5.893, 18.848], [9.119, 7.602, 22.618], [-0.133, 5.775, 20.702], [1.148, 4.103, 22.436], [7.651, 7.601, 24.006], [2.4, 0.593, 24.015], [6.486, 0.435, 20.265], [2.422, 6.214, 20.122], [6.394, 4.108, 22.42], [1.397, 0.434, 20.354], [3.551, 9.343, 24.44], [7.708, 5.72, 20.192], [8.798, 9.351, 24.432], [7.648, 0.601, 24.003], [6.391, 0.602, 22.418], [9.565, 7.594, 13.785], [5.216, 5.875, 20.77], [9.12, 0.604, 22.619], [3.865, 0.594, 22.618], [5.418, 7.244, 18.447], [0.32, 2.311, 20.795], [3.87, 4.097, 22.627], [2.4, 7.593, 24.015], [5.273, 2.307, 20.776], [3.974, 5.442, 19.23], [7.648, 4.101, 24.007], [9.186, 9.424, 19.03], [4.982, 9.347, 22.907], [7.929, 2.685, 19.942], [5.754, 1.302, 15.896], [8.166, 7.691, 18.736], [1.144, 0.606, 22.43], [3.868, 7.595, 22.624], [8.006, 0.467, 18.776], [6.358, 5.852, 24.386], [5.435, 0.777, 18.697], [-0.261, 5.852, 22.915], [4.987, 5.847, 22.912], [2.403, 4.094, 24.02], [9.044, 2.233, 18.384], [5.417, 4.027, 18.794], [3.496, 1.989, 14.912], [2.941, 3.784, 19.728], [2.559, 3.011, 15.889], [8.091, 5.175, 15.028], [7.895, 4.777, 17.55], [8.046, 2.092, 16.591], [4.557, 7.992, 16.098], [4.286, 0.795, 15.536], [2.801, 8.531, 14.934], [1.62, 7.512, 16.406], [8.549, 5.959, 13.191], [1.734, 9.392, 18.773], [4.273, 5.699, 12.702], [0.268, 7.596, 17.087], [2.572, 9.472, 21.088], [7.199, 4.972, 16.226], [4.969, 6.884, 17.011], [6.213, 6.19, 16.264], [3.657, 0.439, 16.874], [6.296, 3.717, 15.941], [-0.074, 9.374, 20.685], [-0.29, 3.989, 18.726], [7.342, 2.179, 11.04], [0.361, 7.303, 18.674], [4.332, 10.132, 14.592], [9.795, 6.48, 16.773], [7.339, 2.235, 14.118], [3.561, 3.196, 17.048], [6.963, 2.276, 15.52]]}, "run_times": ["melt and quench of 2 cells with the learned potential PET-MAD, 64 runs (171 atoms): 2,041 to 5,690 s each on 4 vCPUs (AMD EPYC, Intel Xeon).", "r²SCAN relaxation, 128 runs (171 atoms): 149 to 889 s each on 16 vCPUs (AMD EPYC, Intel Xeon).", "HSE06 single point, 4 runs (171 atoms): 454 to 640 s each on 16 vCPUs (AMD EPYC, Intel Xeon)."]}